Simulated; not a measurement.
{"formula": "MgNiRh2", "space_group": "P4/mmm", "property": "Bader charges", "method": {"name": "r²SCAN, with Bader's analysis of the density", "program": "our DFT code", "known_error": "In our tests on over 100 crystals, our DFT code's and VASP's mean charges of an element differed by 0.01 e in the median, and by about 0.3 e at most, in perchlorates, where our DFT code's match a calculation with all the electrons."}, "notes": ["A Bader charge is not an oxidation state: in a salt it's usually smaller, and in an alloy it also counts how the atoms share the space.", "Our own script averages the atoms' charges, and gives any maximum of the density on a bond between two like atoms of a non-metal or metalloid to those atoms.", "Electrons between the atoms, as in an electride, count as an atom's unless the density has a maximum there.", "The remaining notes are on the crystal's structure and ground state.", "r²SCAN can give a metal moments that are too large, or that the real one lacks, and can choose the wrong order."], "structure": {"cell": {"a": 4.177, "c": 3.055}, "sites": [["Mg", "1a", 0, 0, 0], ["Ni", "1c", 0.5, 0.5, 0], ["Rh", "2e", 0, 0.5, 0.5]], "relaxed_in": "r²SCAN", "starting_structure": "a calculated one from the Alexandria database"}, "values": {"mean_charges_e": {"Mg": 1.6, "Ni": 0.12, "Rh": -0.86}, "mean_basin_volumes_Å3": {"Mg": 4.7, "Ni": 11.4, "Rh": 18.6}}, "ground_state": {"method": "r²SCAN", "program": "our DFT code", "energy_above_hull_meV_per_atom": 70, "magnetic_order": "antiferromagnetic"}, "run_times": {"this_property": ["Our DFT code, r²SCAN single point with Bader charges (8 atoms, 2,028 k-points, spin-polarised): 51 s on 16 vCPUs (AMD EPYC)."]}}